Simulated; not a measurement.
{"material": "amorphous Zr₆₀La₂₁Ta₁₉ oxide", "family": "amorphous high-κ oxides", "design": {"base": "Zr", "second": "La", "second_percent": 21, "third": "Ta", "third_percent": 19, "fourth": null, "fourth_percent": 0, "nitrogen": 0}, "nominal_atomic_percent": {"La": 7.02, "O": 66.56, "Ta": 6.35, "Zr": 20.07}, "method": "One cell of this glass, which learned potentials quenched from the melt and DFT then relaxed. One cell's values scatter about the glass's. Springs kept the hot anions from pairing. So fast a quench leaves more disorder than a real glass has, and the composition may really crystallise or unmix. VASP then calculated the cells in r²SCAN+rVV10 at one k-point, without spin. A cell counts as relaxed if no force is over 0.15 eV/Å. A learned potential proposes how the ions follow a strain or a field, and directions in which it slides are pinned. That can leave one cell's modulus a fifth too high. The moduli are Voigt's averages, an upper bound. Neighbours are counted within 1.32 times the cation's usual distance to its three nearest anions, and their means are over the cations. The mean bond length averages each kind of bond's median. The formation energy is from the elements' crystals and molecules, whose runs had their own cutoff and k-meshes, with no correction. The electrons' responses are plain r²SCAN's. The spectrum is of independent electrons on a finer mesh, with the empty bands raised by HSE06's shift. Tauc's line is fitted where α is 30,000 to 200,000 per cm, and no gap is given where it ends well below the cells' lowest transitions. The index is at 633 nm, from ε∞ in a finite field, with that spectrum's dispersion.", "check_against_measurements": {"summary": "Against measurements on dense films and bulk glasses of oxides and oxynitrides, this method's mean error, and its root-mean-square error in a change, were: density 1% low and 5% (45 cases); Young's modulus 18% low and 21% (29 cases); index 1% high and 3% (34 cases); dielectric constant κ 3% low and 37% (76 cases); Tauc gap 13% low and 23% (31 cases, and 1 with no value). Over amorphous materials of all sorts, they were 1% high and 2% for 50 bond lengths, and 1% high and 13% for 53 coordination numbers. No formation energy or thermal conductivity was compared.", "properties": {"density": {"bar": "met", "least_change_taken_as_resolved": "12%"}, "Young's modulus": {"bar": "missed, with an error in a change of 21% (23% among films), against a bar of 11% and 64% for predicting no change", "least_change_taken_as_resolved": "26%"}, "refractive index": {"bar": "missed, with an error in a change of 4.1% among films, against a bar of 3.5% and 19% for predicting no change", "least_change_taken_as_resolved": "7%"}, "dielectric constant κ": {"bar": "missed, with an error in a change of 37% (45% among films), against a bar of 15% and 90% for predicting no change", "least_change_taken_as_resolved": "57%"}, "Tauc gap": {"bar": "missed, with an error in a change of 23%, against a bar of 9% and 39% for predicting no change", "least_change_taken_as_resolved": "26%"}, "mean bond length": {"bar": "missed, with an error in a change of 2.7% among films, against a bar of 2% and 22% for predicting no change", "least_change_taken_as_resolved": "4%"}, "mean coordination number": {"bar": "missed, with an error in a change of 13% (15% among films), against a bar of 10% and 69% for predicting no change", "least_change_taken_as_resolved": "17%"}}}, "known_limit": "In the comparison with measurements, five of nine films with much La or Zr had a calculated κ of 1.6 to 1.8 times the measured one, though two of LaLuO₃ had a third too little. So a rise in κ that comes from adding either may not be real.", "atoms_in_the_cell": {"La": 6, "O": 64, "Ta": 6, "Zr": 20}, "density_g_per_cm3": 5.961, "youngs_modulus_gpa": 111.665, "mean_coordination": 6.438, "mean_bond_length_angstrom": 2.194, "formation_energy_ev_per_atom": -3.557, "static_dielectric_constant": 20.517, "refractive_index": 2.103, "tauc_gap_ev": 5.189, "bulk_modulus_gpa": 100.845, "shear_modulus_gpa": 42.444, "electronic_dielectric_constant": 4.273, "hse06_gap_between_levels_at_gamma_ev": 5.168, "failures": [], "structure_from_the_learned_potential": {"cubic_cell_side_angstrom": 11.013, "positions_angstrom": {"La": [[4.184, 10.981, 9.822], [7.762, 8.296, 9.888], [4.167, 8.283, 4.61], [9.528, 4.798, 4.219], [10.799, 10.672, 10.665], [1.656, 2.37, 2.57]], "O": [[3.619, 9.695, 7.946], [6.376, 6.635, 7.66], [8.787, 5.742, 1.648], [5.907, 2.838, 9.91], [2.743, 7.336, 10.573], [1.412, 8.887, 8.394], [1.289, 10.795, 1.721], [0.102, 4.376, 10.081], [5.473, 0.848, 8.051], [10.572, 6.87, 3.532], [6.295, 0.322, 0.13], [10.449, 1.881, 9.358], [7.896, 9.643, 5.403], [1.092, 6.068, 1.362], [9.549, 8.846, 0.906], [3.795, 10.353, 3.453], [10.986, 9.553, 4.03], [8.975, 1.126, 0.594], [5.184, 4.825, 4.503], [11.01, 0.366, 6.764], [10.158, 3.117, 2.225], [7.815, 3.259, 3.765], [10.543, 3.429, 5.731], [8.545, 1.05, 6.292], [10.257, 8.564, 6.32], [0.233, 6.145, 6.311], [5.89, 3.729, 1.678], [6.078, 7.297, 5.251], [3.799, 7.092, 7.052], [1.977, 8.218, 3.152], [4.118, 6.874, 2.474], [4.506, 9.594, 0.98], [7.121, 9.253, 7.811], [3.894, 1.532, 0.797], [6.649, 1.065, 2.796], [3.565, 2.412, 9.277], [1.417, 4.241, 4.059], [5.331, 2.103, 5.592], [2.098, 9.32, 5.585], [2.443, 6.398, 4.895], [1.613, 6.411, 8.538], [3.126, 1.188, 6.698], [1.042, 3.15, 7.622], [8.077, 3.383, 0.143], [1.966, 0.753, 4.373], [3.15, 4.112, 1.945], [5.208, 10.463, 5.598], [8.217, 5.697, 6.045], [4.167, 1.855, 3.382], [5.014, 5.48, 10.997], [4.844, 8.247, 9.608], [7.934, 0.857, 8.833], [9.845, 9.215, 9.14], [0.88, 2.098, 0.395], [7.674, 5.673, 9.818], [2.539, 4.344, 10.378], [8.779, 3.644, 8.066], [9.719, 0.7, 3.754], [6.654, 7.33, 0.767], [10.727, 6.943, 10.342], [1.775, 0.462, 9.196], [3.501, 4.236, 6.756], [6.137, 4.154, 7.416], [8.834, 6.977, 8.073]], "Ta": [[1.673, 10.09, 3.354], [3.225, 7.935, 8.601], [7.337, 1.659, 10.348], [1.367, 5.887, 10.38], [7.788, 5.215, 7.94], [3.987, 0.78, 5.03]], "Zr": [[9.713, 10.507, 5.38], [10.191, 7.127, 1.477], [5.09, 5.632, 6.348], [4.7, 2.675, 7.628], [0.699, 7.708, 4.995], [1.442, 4.54, 6.088], [2.479, 5.774, 2.885], [4.979, 0.323, 1.936], [4.286, 3.58, 0.203], [10.083, 3.097, 0.176], [10.752, 7.66, 8.23], [1.523, 2.596, 9.478], [4.654, 7.559, 0.616], [7.01, 5.241, 0.633], [10.03, 2.242, 7.304], [5.8, 3.194, 3.659], [7.655, 7.805, 6.372], [8.595, 1.705, 2.634], [1.817, 10.623, 7.266], [6.899, 11.005, 6.91]]}}, "structure_relaxed_by_dft": {"cubic_cell_side_angstrom": 10.992, "positions_angstrom": {"La": [[4.178, 10.973, 9.813], [7.745, 8.253, 9.839], [4.172, 8.272, 4.61], [9.555, 4.761, 4.181], [10.723, 10.668, 10.639], [1.645, 2.376, 2.592]], "O": [[3.616, 9.695, 7.943], [6.372, 6.61, 7.613], [8.839, 5.703, 1.571], [5.885, 2.817, 9.855], [2.778, 7.317, 10.546], [1.425, 8.856, 8.384], [1.27, 10.717, 1.669], [0.092, 4.4, 10.068], [5.469, 0.847, 8.03], [10.562, 6.852, 3.524], [6.282, 0.361, 0.166], [10.409, 1.903, 9.368], [7.876, 9.625, 5.353], [1.13, 6.064, 1.359], [9.52, 8.841, 0.884], [3.777, 10.33, 3.447], [10.958, 9.532, 4.01], [8.927, 1.159, 0.622], [5.089, 4.827, 4.462], [10.991, 0.38, 6.755], [10.127, 3.125, 2.258], [7.775, 3.279, 3.759], [10.526, 3.434, 5.752], [8.524, 1.044, 6.287], [10.214, 8.557, 6.3], [0.238, 6.17, 6.338], [5.894, 3.693, 1.657], [6.089, 7.277, 5.216], [3.832, 7.118, 7.036], [1.974, 8.169, 3.151], [4.131, 6.877, 2.477], [4.496, 9.582, 0.984], [7.102, 9.205, 7.755], [3.874, 1.527, 0.797], [6.625, 1.037, 2.872], [3.543, 2.389, 9.26], [1.405, 4.247, 4.074], [5.3, 2.108, 5.575], [2.085, 9.317, 5.57], [2.457, 6.398, 4.922], [1.657, 6.386, 8.515], [3.103, 1.178, 6.688], [1.019, 3.183, 7.655], [8.055, 3.389, 0.085], [1.951, 0.744, 4.339], [3.156, 4.109, 1.954], [5.179, 10.437, 5.59], [8.221, 5.66, 6.012], [4.136, 1.856, 3.365], [5.019, 5.466, 10.963], [4.882, 8.271, 9.604], [7.938, 0.743, 8.836], [9.833, 9.189, 9.101], [0.861, 2.125, 0.424], [7.657, 5.675, 9.774], [2.535, 4.325, 10.366], [8.668, 3.559, 8.067], [9.726, 0.721, 3.758], [6.665, 7.309, 0.786], [10.735, 6.958, 10.321], [1.744, 0.448, 9.2], [3.478, 4.234, 6.762], [6.101, 4.151, 7.378], [8.838, 6.938, 8.036]], "Ta": [[1.665, 10.054, 3.322], [3.24, 7.926, 8.597], [7.339, 1.653, 10.301], [1.384, 5.875, 10.366], [7.767, 5.189, 7.891], [3.961, 0.775, 5.013]], "Zr": [[9.695, 10.494, 5.371], [10.203, 7.132, 1.464], [5.052, 5.621, 6.317], [4.687, 2.667, 7.624], [0.696, 7.701, 4.987], [1.445, 4.55, 6.122], [2.499, 5.773, 2.912], [4.974, 0.326, 1.937], [4.274, 3.561, 0.201], [10.053, 3.147, 0.212], [10.745, 7.627, 8.2], [1.506, 2.577, 9.488], [4.671, 7.555, 0.618], [7.014, 5.218, 0.609], [10.002, 2.237, 7.306], [5.759, 3.194, 3.652], [7.676, 7.783, 6.322], [8.552, 1.701, 2.658], [1.807, 10.602, 7.278], [6.876, 10.962, 6.878]]}}, "run_times": ["melt and quench on the learned potential PET-MAD-S 1.6 (with VASP's single points, to correct its pressure), 6 runs (96 to 104 atoms): 5,587 to 6,894 s each on 4 vCPUs (AMD EPYC).", "r²SCAN+rVV10 relaxation in VASP, 6 runs (96 to 104 atoms): 626 to 1,933 s each on 16 vCPUs (AMD EPYC, Intel Xeon).", "r²SCAN response to a field in VASP, 4 runs (96 to 104 atoms): 2,061 to 3,546 s each on 16 vCPUs (AMD EPYC, Intel Xeon).", "r²SCAN+rVV10 force constants in VASP, 4 runs (96 to 104 atoms): 704 to 925 s each on 16 vCPUs (AMD EPYC).", "r²SCAN+rVV10 elastic constants in VASP, 6 runs (96 to 104 atoms): 817 to 2,073 s each on 16 vCPUs (AMD EPYC, Intel Xeon).", "HSE06 levels in VASP, 4 runs (96 to 104 atoms): 219 to 575 s each on 16 vCPUs (AMD EPYC, Intel Xeon).", "r²SCAN optical spectrum in VASP, 4 runs (96 to 104 atoms): 661 to 1,776 s each on 16 vCPUs (AMD EPYC, Intel Xeon)."]}